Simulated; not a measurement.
{"formula": "Rb2Co3S4", "space_group": "Ibam", "property": "infrared spectrum", "method": {"name": "r²SCAN, from the harmonic vibrations at Γ and the Born charges, with those charges from Berry phases, and with the electronic permittivity in HSE06", "program": "dft", "known_error": "In our tests of r²SCAN on 200 measured infrared and Raman lines of 41 crystals, half of the frequencies were within 1.6% and nine in ten within 7%, soft ones worst, but no intensity was compared with a measurement; none of those tests was on a magnet."}, "notes": ["In our tests HSE06's electronic permittivity was 5% below the measured one in MnO, and 7 to 25% below PBEsol+U's in four oxides.", "By symmetry, the optical modes are 6Ag + 8B1g + 6B2g + 7B3g, seen in Raman spectra alone; 6B1u + 6B2u + 7B3u, seen in infrared spectra alone; and 5Au, seen in neither.", "Only a few kinds of bond are examined in naming a mode's motion, so it may also stretch others.", "The magnetic order has less symmetry than the atoms, and the modes are averaged over its domains, so any splitting that it causes is left out.", "The lines are at their harmonic, transverse frequencies. Stability away from Γ wasn't calculated. Intensities are areas, averaged over directions and for a mole of the formula as it's written. A relative one has the largest as 100, and is null where symmetry forbids the line. Brackets give the direction of the field that is absorbed. Only the main shares of the kinetic energy are given.", "The remaining notes are on the crystal's structure and ground state.", "r²SCAN's large moments can open a gap in a chalcogenide or pnictide of Fe, Co or Ni that is really a metal, as FeSe is, though a real gap may also be over twice as wide.", "r²SCAN can choose the wrong magnetic order, or give one to a crystal that really has none."], "caution": "Some of these results are doubtful; see the notes after them.", "structure": {"cell": {"a": 5.568, "b": 11.051, "c": 13.331}, "sites": [["Rb", "8j", 0.2339, 0.3786, 0], ["Co", "4a", 0, 0, 0.25], ["Co", "8g", 0, 0.2656, 0.25], ["S", "16k", 0.2242, 0.1314, 0.1557]], "relaxed_in": "r²SCAN", "starting_structure": "a calculated one from the Materials Project"}, "values": {"infrared_active_lines": 19, "strongest_line_cm-1": 308, "its_intensity_km_per_mol": 593, "total_intensity_km_per_mol": 1947, "highest_polar_longitudinal_frequency_cm-1": 356, "lines": [{"frequency_cm-1": 63, "symmetry": "B3u (∥ a)", "relative_intensity": 0, "raman_active": false, "kinetic_energy": "Rb 64%, Co 24%"}, {"frequency_cm-1": 63, "symmetry": "Au", "relative_intensity": null, "raman_active": false, "kinetic_energy": "Rb 76%, Co 16%"}, {"frequency_cm-1": 65, "symmetry": "B2g", "relative_intensity": null, "raman_active": true, "kinetic_energy": "Rb 85%"}, {"frequency_cm-1": 66, "symmetry": "B1g", "relative_intensity": null, "raman_active": true, "kinetic_energy": "Rb 66%, S 18%, Co 16%"}, {"frequency_cm-1": 67, "symmetry": "B3g", "relative_intensity": null, "raman_active": true, "kinetic_energy": "Rb 94%"}, {"frequency_cm-1": 69, "symmetry": "B2u (∥ b)", "relative_intensity": 0, "raman_active": false, "kinetic_energy": "Rb 96%"}, {"frequency_cm-1": 72, "symmetry": "Ag", "relative_intensity": null, "raman_active": true, "kinetic_energy": "Rb 99%"}, {"frequency_cm-1": 73, "symmetry": "B3u (∥ a)", "relative_intensity": 4, "raman_active": false, "kinetic_energy": "Rb 62%, Co 25%"}, {"frequency_cm-1": 75, "symmetry": "B2u (∥ b)", "relative_intensity": 4, "raman_active": false, "kinetic_energy": "Rb 67%, Co 23%"}, {"frequency_cm-1": 79, "symmetry": "B1u (∥ c)", "relative_intensity": 0, "raman_active": false, "kinetic_energy": "Co 58%, S 41%"}, {"frequency_cm-1": 83, "symmetry": "B1g", "relative_intensity": null, "raman_active": true, "kinetic_energy": "Rb 98%"}, {"frequency_cm-1": 84, "symmetry": "Ag", "relative_intensity": null, "raman_active": true, "kinetic_energy": "Rb 99%"}, {"frequency_cm-1": 92, "symmetry": "B3u (∥ a)", "relative_intensity": 0, "raman_active": false, "kinetic_energy": "Co 39%, Rb 37%, S 23%"}, {"frequency_cm-1": 96, "symmetry": "B1g", "relative_intensity": null, "raman_active": true, "kinetic_energy": "S 35%, Rb 33%, Co 32%"}, {"frequency_cm-1": 98, "symmetry": "B1u (∥ c)", "relative_intensity": 20, "raman_active": false, "kinetic_energy": "Rb 64%, Co 19%, S 17%"}, {"frequency_cm-1": 105, "symmetry": "B3g", "relative_intensity": null, "raman_active": true, "kinetic_energy": "Co 68%, S 26%"}, {"frequency_cm-1": 106, "symmetry": "Au", "relative_intensity": null, "raman_active": false, "kinetic_energy": "Co 51%, S 25%, Rb 23%"}, {"frequency_cm-1": 112, "symmetry": "B1g", "relative_intensity": null, "raman_active": true, "kinetic_energy": "Co 69%, S 29%"}, {"frequency_cm-1": 114, "symmetry": "B2g", "relative_intensity": null, "raman_active": true, "kinetic_energy": "Co 48%, S 39%"}, {"frequency_cm-1": 119, "symmetry": "B1u (∥ c)", "relative_intensity": 0, "raman_active": false, "kinetic_energy": "Co 73%, S 27%"}, {"frequency_cm-1": 120, "symmetry": "B3g", "relative_intensity": null, "raman_active": true, "kinetic_energy": "Co 62%, S 38%"}, {"frequency_cm-1": 129, "symmetry": "Ag", "relative_intensity": null, "raman_active": true, "kinetic_energy": "Co 70%, S 28%"}, {"frequency_cm-1": 136, "symmetry": "B2g", "relative_intensity": null, "raman_active": true, "kinetic_energy": "Co 69%, S 29%"}, {"frequency_cm-1": 141, "symmetry": "B3u (∥ a)", "relative_intensity": 0, "raman_active": false, "kinetic_energy": "Co 76%, S 23%"}, {"frequency_cm-1": 147, "symmetry": "B2u (∥ b)", "relative_intensity": 0, "raman_active": false, "kinetic_energy": "Co 54%, S 46%"}, {"frequency_cm-1": 152, "symmetry": "B3g", "relative_intensity": null, "raman_active": true, "kinetic_energy": "Co 54%, S 46%"}, {"frequency_cm-1": 168, "symmetry": "B1g", "relative_intensity": null, "raman_active": true, "kinetic_energy": "Co 70%, S 29%"}, {"frequency_cm-1": 209, "symmetry": "Au", "relative_intensity": null, "raman_active": false, "kinetic_energy": "S 100%"}, {"frequency_cm-1": 218, "symmetry": "B2u (∥ b)", "relative_intensity": 15, "raman_active": false, "kinetic_energy": "S 74%, Co 25%"}, {"frequency_cm-1": 223, "symmetry": "B3g", "relative_intensity": null, "raman_active": true, "kinetic_energy": "S 55%, Co 45%", "motion": "stretches Co–S"}, {"frequency_cm-1": 228, "symmetry": "B2g", "relative_intensity": null, "raman_active": true, "kinetic_energy": "S 57%, Co 43%", "motion": "stretches Co–S"}, {"frequency_cm-1": 228, "symmetry": "B1g", "relative_intensity": null, "raman_active": true, "kinetic_energy": "Co 51%, S 49%", "motion": "stretches Co–S"}, {"frequency_cm-1": 231, "symmetry": "Ag", "relative_intensity": null, "raman_active": true, "kinetic_energy": "S 76%, Co 24%"}, {"frequency_cm-1": 238, "symmetry": "B3u (∥ a)", "relative_intensity": 36, "raman_active": false, "kinetic_energy": "S 68%, Co 32%", "motion": "stretches Co–S"}, {"frequency_cm-1": 239, "symmetry": "B1u (∥ c)", "relative_intensity": 0, "raman_active": false, "kinetic_energy": "S 54%, Co 46%", "motion": "stretches Co–S"}, {"frequency_cm-1": 278, "symmetry": "B2g", "relative_intensity": null, "raman_active": true, "kinetic_energy": "S 95%", "motion": "stretches Co–S"}, {"frequency_cm-1": 284, "symmetry": "Ag", "relative_intensity": null, "raman_active": true, "kinetic_energy": "S 95%", "motion": "stretches Co–S"}, {"frequency_cm-1": 285, "symmetry": "Au", "relative_intensity": null, "raman_active": false, "kinetic_energy": "S 91%", "motion": "stretches Co–S"}, {"frequency_cm-1": 289, "symmetry": "B3g", "relative_intensity": null, "raman_active": true, "kinetic_energy": "S 68%, Co 32%", "motion": "stretches Co–S"}, {"frequency_cm-1": 297, "symmetry": "B2u (∥ b)", "relative_intensity": 90, "raman_active": false, "kinetic_energy": "S 67%, Co 33%", "motion": "stretches Co–S"}, {"frequency_cm-1": 299, "symmetry": "B3u (∥ a)", "relative_intensity": 0, "raman_active": false, "kinetic_energy": "S 63%, Co 37%", "motion": "stretches Co–S"}, {"frequency_cm-1": 304, "symmetry": "B1g", "relative_intensity": null, "raman_active": true, "kinetic_energy": "S 69%, Co 31%", "motion": "stretches Co–S"}, {"frequency_cm-1": 307, "symmetry": "Ag", "relative_intensity": null, "raman_active": true, "kinetic_energy": "S 99%", "motion": "stretches Co–S"}, {"frequency_cm-1": 308, "symmetry": "B3u (∥ a)", "relative_intensity": 100, "raman_active": false, "kinetic_energy": "S 71%, Co 29%", "motion": "stretches Co–S"}, {"frequency_cm-1": 310, "symmetry": "B1u (∥ c)", "relative_intensity": 17, "raman_active": false, "kinetic_energy": "S 63%, Co 37%", "motion": "stretches Co–S"}, {"frequency_cm-1": 311, "symmetry": "B2u (∥ b)", "relative_intensity": 28, "raman_active": false, "kinetic_energy": "S 75%, Co 25%", "motion": "stretches Co–S"}, {"frequency_cm-1": 315, "symmetry": "B1u (∥ c)", "relative_intensity": 12, "raman_active": false, "kinetic_energy": "S 70%, Co 29%", "motion": "stretches Co–S"}, {"frequency_cm-1": 318, "symmetry": "Au", "relative_intensity": null, "raman_active": false, "kinetic_energy": "S 76%, Co 24%", "motion": "stretches Co–S"}, {"frequency_cm-1": 320, "symmetry": "B3g", "relative_intensity": null, "raman_active": true, "kinetic_energy": "S 65%, Co 35%", "motion": "stretches Co–S"}, {"frequency_cm-1": 322, "symmetry": "B2g", "relative_intensity": null, "raman_active": true, "kinetic_energy": "S 72%, Co 28%", "motion": "stretches Co–S"}, {"frequency_cm-1": 339, "symmetry": "B1g", "relative_intensity": null, "raman_active": true, "kinetic_energy": "S 70%, Co 30%", "motion": "stretches Co–S"}]}, "ground_state": {"method": "r²SCAN", "program": "dft", "energy_above_hull_meV_per_atom": 0, "magnetic_order": "antiferromagnetic"}, "notes_on_the_results": {"notes": ["The second strongest line, at 297 cm⁻¹, is 90% as strong as the strongest, so a small error could make them change places.", "The Born charges, as means over directions and each element's atoms, are 1.35 for Rb, 1.55 for Co and −1.84 for S. A line's dipole needn't follow from the mean Born charges, since their principal values run from 1.06 to 1.77 for Rb, from 0.39 to 2.71 for Co and from −2.48 to −1.17 for S.", "The remaining notes are on the crystal's structure and ground state.", "A non-collinear magnetic order, of which none was calculated, is likely to be lower.", "In its magnetic order, a distortion strains the crystal by up to 0.4% and shifts atoms by up to 0.03 Å, which is averaged out in the structure that is given."]}, "run_times": {"this_property": ["r²SCAN finite-difference Γ-point phonons with their ground state (36 atoms, 32 k-points, spin-polarised): 21 min on 16 vCPUs (AMD EPYC).", "r²SCAN single point with Berry-phase polarisation, 31 runs (36 atoms, 4×4×4 k-mesh, spin-polarised): 41 s to 7.8 min each on 16 vCPUs, summing to 75 min.", "HSE06 single point (36 atoms, 12 k-points, spin-polarised): 3.7 min on 16 vCPUs (Intel Xeon).", "HSE06 DFPT permittivity and Born charges with their ground state (36 atoms, 12 k-points, further k-points of its own for the field's response, spin-polarised): 16 min on 32 vCPUs (AMD EPYC).", "Together these used 36 vCPU-hours."]}}